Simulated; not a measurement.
{"formula": "Pb2UO2(TeO3)3", "space_group": "P2_1/c", "property": "relaxed structure and formation energy", "method": {"name": "r²SCAN", "program": "dft", "known_error": "On compounds of Pa to Cm in our tests, with or without rVV10, it missed over 50 measured formation enthalpies by 0.07 to 0.08 eV per atom and 147 volumes by 2.2% on average. Its competing phases and elements may have used any of our builds. Put on one zero, their energies agreed within 0.13 meV per atom in nine of ten, but about one magnetic run in fifty ended in another state."}, "notes": ["A learned potential took the relaxation's first steps, and DFT finished it. No distortion of lower symmetry was looked for, except any that an order of spins or orbitals brings, so the crystal may be unstable against one.", "The values with spin–orbit coupling rest on a further run, with no atom moved. All the others leave it out. With Pa to Cm we haven't tested the coupling's effect on the formation energy against measurement, and it can differ much between functionals and between programs.", "The hull is built from a list of measured and predicted phases of these elements, in the same method. Most of those were relaxed by a learned potential and then loosely by DFT, which in a few left the potential's cell as it was.", "In our tests the cohesive energies of Th to Cm missed by up to 1 eV per atom.", "Without spin–orbit coupling, which lowers free atoms of Tl, Pb, Bi and Po, the cohesive energy is too high.", "A label such as Pb1 counts that element's sites, in the structure's order.", "The formation energy is relative to fcc Pb, α-U, trigonal Te and O₂ molecules.", "Our list of phases has no other structure of this formula, so none was compared.", "Uranium has no stable isotope, so this crystal is radioactive.", "Where empty 5f levels set the gap, that in r²SCAN can be far narrower than a hybrid functional's, and we haven't tested it against measurement.", "With spin–orbit coupling a gap in r²SCAN is usually too narrow, so it needn't be nearer the real one than the gap without."], "caution": "Some of these results are doubtful; see the notes after them.", "values": {"formation_energy_eV_per_atom": -1.701, "energy_above_hull_meV_per_atom": 0, "cohesive_energy_eV_per_atom": 4.59, "band_gap_eV": 2.03, "gap_is_direct": true, "least_direct_gap_eV": 2.03, "density_g_per_cm3": 7.27, "volume_Å3_per_atom": 16.27, "magnetic_order": "none", "formation_energy_with_spin_orbit_eV_per_atom": -1.661, "band_gap_with_spin_orbit_eV": 1.83, "least_direct_gap_with_spin_orbit_eV": 1.83, "dimensions_of_bonding": 3, "is_polar": false, "nearest_neighbours_Å": {"U–O": 1.82, "Te–O": 1.87, "Pb–O": 2.36}, "neighbours": {"Pb1": "6 O at 2.36 to 2.80 Å [1 more O at 3.09 Å]", "Pb2": "7 O at 2.43 to 2.99 Å", "U": "7 O (2 at 1.82 to 1.83 and 5 at 2.28 to 2.44 Å, the nearest two 178° apart) [distorted UO₇ pentagonal bipyramid]", "Te1": "4 O (3 at 1.89 to 1.94 and 1 at 2.42 Å) [TeO₃ trigonal pyramid]", "Te2 and Te3": "3 O at 1.87 to 1.92 Å [TeO₃ trigonal pyramid]", "O1": "1 U at 1.83 Å and 2 Pb at 2.72 and 2.80 Å", "O2, O4 and O8": "1 Te at 1.90 to 1.94 Å, 1 U at 2.28 to 2.44 Å and 1 Pb at 2.54 to 2.69 Å", "O3 and O7": "1 Te at 1.88 to 1.89 Å and 2 Pb at 2.43 to 2.61 Å", "O5": "2 Te at 1.92 and 2.42 Å, 1 U at 2.41 Å and 1 Pb at 2.99 Å", "O6": "1 U at 1.82 Å", "O9": "1 Te at 1.89 Å and 1 U at 2.28 Å", "O10": "1 Te at 1.87 Å and 1 Pb at 2.36 Å (Te–O–Pb 120°)", "O11": "1 Te at 1.89 Å and 2 Pb at 2.44 and 2.80 Å"}, "shortest_distances_of_other_pairs_Å": {"Pb–Pb": 3.74, "Pb–U": 3.77}, "lowest_mixture_of_other_formulas": [{"formula": "PbUTe2O8", "space_group": "P2_1/c", "share_of_atoms": 0.706, "formation_energy_eV_per_atom": -1.902, "structure_is_from": "the Materials Project"}, {"formula": "PbTeO3", "space_group": "P4_1", "share_of_atoms": 0.294, "formation_energy_eV_per_atom": -1.217, "structure_is_from": "the Materials Project"}], "energy_above_that_mixture_meV_per_atom": -1}, "measured": ["Measured at an unlisted temperature: a = 6.981 Å, b = 13.389 Å, c = 13.414 Å and β = 120.12° (Zeitschrift für Kristallographie 155, 193, 1981; COD 8103536). The relaxed volume is 2.0% larger. In the measured cell, the relaxed fractional coordinates put every atom within 0.11 Å of its measured place.", "Measured: density 7.42 g/cm³ (monoclinic, calculated from X-ray cell).", "Measured: volume 15.95 Å³/atom (diffraction)."], "structure": {"cell": {"a": 7.05, "b": 13.52, "c": 13.414, "beta": 120.1}, "sites": [["Pb", "4e", 0.1537, 0.0556, 0.4331], ["Pb", "4e", 0.1967, 0.0068, 0.9387], ["U", "4e", 0.1332, 0.2191, 0.7423], ["Te", "4e", 0.1682, 0.7419, 0.5733], ["Te", "4e", 0.4821, 0.5179, 0.7588], ["Te", "4e", 0.4803, 0.7371, 0.4128], ["O", "4e", 0.0098, 0.0972, 0.7296], ["O", "4e", 0.058, 0.7224, 0.1748], ["O", "4e", 0.079, 0.6079, 0.5522], ["O", "4e", 0.0846, 0.1987, 0.5498], ["O", "4e", 0.2072, 0.7117, 0.4067], ["O", "4e", 0.2572, 0.1591, 0.2606], ["O", "4e", 0.2495, 0.5245, 0.1156], ["O", "4e", 0.3506, 0.1769, 0.9402], ["O", "4e", 0.4378, 0.1482, 0.7552], ["O", "4e", 0.4992, 0.6309, 0.9573], ["O", "4e", 0.5011, 0.0341, 0.1333]], "relaxed_in": "r²SCAN", "before_relaxation": {"source": "a measured one from the Crystallography Open Database", "space_group": "P2_1/c", "cell": {"a": 6.981, "b": 13.389, "c": 13.414, "beta": 120.12}, "sites": [["Pb", "4e", 0.1638, 0.0494, 0.4369], ["Pb", "4e", 0.195, 0.0035, 0.9383], ["U", "4e", 0.1349, 0.2203, 0.7427], ["Te", "4e", 0.1665, 0.745, 0.5735], ["Te", "4e", 0.4757, 0.5177, 0.7557], ["Te", "4e", 0.4814, 0.7383, 0.4136], ["O", "4e", 0.0018, 0.099, 0.7289], ["O", "4e", 0.0583, 0.7207, 0.175], ["O", "4e", 0.077, 0.6077, 0.5525], ["O", "4e", 0.0893, 0.2002, 0.5516], ["O", "4e", 0.2035, 0.7137, 0.4052], ["O", "4e", 0.2559, 0.1591, 0.2661], ["O", "4e", 0.2622, 0.5234, 0.121], ["O", "4e", 0.3544, 0.1784, 0.9403], ["O", "4e", 0.4352, 0.1511, 0.7518], ["O", "4e", 0.4881, 0.6285, 0.9549], ["O", "4e", 0.4993, 0.0365, 0.1301]]}}, "notes_on_the_results": {"notes": ["Through its 6 O, Pb1 shares edges with 1 Pb and 1 Te, and corners with 1 Pb (Pb–O–Pb 106°), 3 U and 3 Te. Through its 7 O, Pb2 shares edges with 2 Pb, 1 U and 1 Te, and corners with 1 Pb, 1 U and 5 Te. Through its 7 O, U shares edges with 1 Pb and 1 Te, and corners with 4 Pb and 4 Te. Through its 4 O, Te1 shares edges with 2 Pb and 1 U, and corners with 1 Pb, 1 U and 1 Te (Te–O–Te 121°). Through its 3 O, Te2 shares corners with 4 Pb and 1 U. Through its 3 O, Te3 shares corners with 3 Pb, 2 U and 1 Te (Te–O–Te 121°).", "The relaxed crystal is itself among the listed phases, one from the Materials Project, and the Materials Project or the COD lists a sample in its space group.", "No moments survive from a start with parallel spins.", "The band gap is direct, at a point near k = (0.06, 0, −0.33). The conduction bands are as low at the zone-boundary point k = (0, 0.5, 0), to within 0.01 eV. Here k is in the reciprocal axes of the conventional cell.", "Its band edges weren't searched for again with spin–orbit coupling, so its gap with that may be too wide."]}, "run_times": {"relaxation_and_ground_state": ["The learned potential PET-OMat, first guess at the structure, which DFT may not use (68 atoms): 15 s on 4 vCPUs (AMD EPYC).", "r²SCAN single point, 3 runs (68 atoms): from 15 s (6 k-points) to 79 s (8 k-points, spin-polarised) on 16 vCPUs (Intel Xeon), summing to 2.8 min.", "r²SCAN relaxation (68 atoms, 8 k-points, 11 steps): 8.3 min on 16 vCPUs (Intel Xeon).", "r²SCAN single point with band energies, 2 runs (68 atoms, 8 k-points): 62 s (bands at 35 k-points) and 3.0 min (bands at 70 k-points) on 16 vCPUs (Intel Xeon).", "r²SCAN+SOC single point with band energies (68 atoms, 6 k-points, bands at 15 k-points): 2.6 min on 16 vCPUs (Intel Xeon).", "Together these used 4.8 vCPU-hours."]}}